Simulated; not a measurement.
{"step": "SiOC(CF3)(CHC(CF3)(O))* → hfac* + Si*", "abbreviations": {"hfac": "hexafluoroacetylacetonate, C5HO2F6"}, "face": "Ir(211)", "about": "Part of a network of reactions for the thermal atomic layer deposition of Ir on itself. The slab was cut from the crystal at rev-vdW-DF2's lattice (a = 3.859 Å), and is 8.5 Å thick, with its lowest 50% of atoms held. It has (111) terraces three atoms wide, between (100) steps. In rev-vdW-DF2's tests of this slab with Cl, CO and an adatom, a finer k-mesh than the energies' moved an energy of adsorption by up to 0.008 eV (0.4%), a wider cell (where the site was the same) by 0.009 eV (0.5%), and more held layers by 0.02 eV (1.2%), where the percentages are of those energies' mean size.", "method": "Plane-wave PAW DFT in our DFT code. rev-vdW-DF2 made the structures and vibrations, from starts that learned potentials proposed, and r²SCAN+rVV10, optB88-vdW and RPBE are single points on those structures. optB88-vdW is close kin to rev-vdW-DF2, so their agreement shows little, and RPBE has no dispersion, so it binds large fragments too weakly. A star marks what is adsorbed. Each fragment is alone in its cell on a clean face, where a film that grows is crowded and rough. Energies are electronic, with no zero-point energy unless they say so. The slab is Ir120, with its lowest 60 atoms held, in a cell of 1.82 nm² by 25 Å, with a dipole correction. Its k-mesh is 2×2 shifted for structures and 2×2 shifted for energies, which are extrapolated from a Gaussian smearing of 0.2 eV. Each energy had a search for lower electronic states. rev-vdW-DF2's also tested for a magnet, and the other methods have spin only where it found one. Wavenumbers are with the slab held still, so by the reduced mass the stretch of a bond to one of its atoms is too low, by up to about half where that atom is much the lighter. Reactants and products are each at their lowest found, and apart, from runs that aren't among those timed here. Atoms count as bonded within 1.22 times the sum of their covalent radii plus 0.1 Å, and hollows of different stacking aren't told apart.", "search": "The learned potential PET-MAD began 18 scans and 40 guesses with the bonds half made, and refined the lowest, which it also tried at 24 other places. Another learned potential climbed from 32 copies of the lowest tops. DFT tried 3 of the lowest paths, and a lower one may exist. Moves between sites and conformers are taken to be faster than the step. One calculator jumped between all these structures, which is the likely cause of any warning on its trajectory's energy.", "known_errors": ["Against 15 barriers of small molecules on Ru, Rh, Ir and NiAl, derived from measurements (three are those of functionals that match molecular beams, one of them RPBE), the mean absolute error was 0.41 eV (46% of the mean size) in rev-vdW-DF2, 0.50 (55%) in r²SCAN+rVV10, 0.35 (39%) in optB88-vdW and 0.16 (18%) in RPBE. On average rev-vdW-DF2 put the 7 from the gas 0.56 eV (77%) too low, the 5 splittings on the surface 0.29 eV (31%) too low and the 3 recombinations 0.28 eV (22%) too high. In rev-vdW-DF2, 29 differences between them of over 0.2 eV (0.87 on average) were 58% off, and 86% had the right sign. So rev-vdW-DF2 missed our pass mark (0.2 eV and 25%, with differences under 50% off and 85% right in sign). RPBE met it. Trends between faces are barely tested. No measured case had a halogen, a precursor or a large ligand, or was on Mo or a silicide.", "A random 162 steps were searched again on PET-MAD alone, about three times as hard and from another seed. In rev-vdW-DF2 its top was over 0.1 eV lower (about 14% of a typical barrier) in 24, and that much higher in 11. Only 10 of the lower ones were converged saddles that lead to the products, and those were at most 0.5 eV lower.", "As a test of the program alone, VASP made r²SCAN+rVV10 single points on the same structures for 1099 steps of smaller fragments without spin. Its barriers differed from our DFT code's by a mean 0.004 eV (0.6% of their mean size), and by at most 0.03."], "outcome": "The top is a saddle that was converged on DFT's forces, with a negative curvature along its mode. DFT relaxations from its two sides gave the structures before and after it. Those could stop at 0.05 eV/Å, so either may be a shelf and no true minimum.", "top_above_the_reactants_eV": {"rev-vdW-DF2": 1.22, "r²SCAN+rVV10": 1.44, "optB88-vdW": 1.19, "RPBE": 0.94, "range": "0.50 eV, 42% of their mean size (0.25 eV without RPBE)"}, "reaction_energy_eV": {"rev-vdW-DF2": 0.31, "r²SCAN+rVV10": 0.45, "optB88-vdW": 0.32, "RPBE": -0.09, "range": "0.54 eV, 185% of their mean size (0.14 eV without RPBE)", "signs": "differ, but only by RPBE's"}, "rates": {"about": "By transition-state theory, at kT/h over the highest in free energy of the top and the two sides, with no tunnelling, diffusion or count of equivalent paths. Where two fragments meet, a constant is per site, and is to be multiplied by both coverages. The adsorbate's atoms vibrate harmonically on a rigid slab, with imaginary modes and those under 50 cm⁻¹ raised to that, which understates the entropy of what is loosely bound.", "°C": [200, 300, 400], "forward": {"rev-vdW-DF2_zero_point_change_to_the_top_eV": -0.04, "rev-vdW-DF2_prefactor_over_the_top_at_300_°C_per_s": "3.4e+13", "log10_rate_constant_per_s": {"rev-vdW-DF2": [0.9, 3.1, 4.7], "r²SCAN+rVV10": [-1.5, 1.2, 3.1], "optB88-vdW": [1.3, 3.5, 5.0], "RPBE": [3.9, 5.6, 6.8], "range": [5.4, 4.4, 3.7], "range_without_RPBE": [2.8, 2.3, 1.9]}}, "backward": {"rev-vdW-DF2_zero_point_change_to_the_top_eV": -0.03, "rev-vdW-DF2_prefactor_over_the_top_at_300_°C_per_s": "5.9e+12", "log10_rate_constant_per_s": {"rev-vdW-DF2": [3.4, 5.0, 6.2], "r²SCAN+rVV10": [2.6, 4.4, 5.7], "optB88-vdW": [3.9, 5.4, 6.6], "RPBE": [2.1, 4.0, 5.3], "range": [1.8, 1.4, 1.3], "range_without_RPBE": [1.3, 1.0, 0.9]}}}, "in_rev-vdW-DF2": {"apart": {"SiOC(CF3)(CHC(CF3)(O))*": "O to 1 Ir; C to 1 Ir (×3); Si to 5 Ir", "hfac*": "O to 1 Ir (×2); C to 1 Ir (×2)", "Si*": "Si to 5 Ir"}, "along_the_path": {"before": {"eV_against_the_top_on_the_structures_mesh": -1.23, "parting_O6–Si7_Å": 1.68, "bonded": "O to 1 Ir; C to 1 Ir (×3); Si to 5 Ir"}, "top": {"eV_against_the_top_on_the_structures_mesh": 0.0, "parting_O6–Si7_Å": 2.21, "bonded": "O to 1 Ir; C to 1 Ir (×2); Si to 5 Ir"}, "after": {"eV_against_the_top_on_the_structures_mesh": -0.18, "parting_O6–Si7_Å": 3.34, "bonded": "O to 1 Ir; C to 1 Ir (×2); Si to 5 Ir"}}, "at_the_top": {"bonds_to_the_slab_Å": {"O1–Ir(s)": [2.0], "C2–Ir(s)": [2.17], "C3–Ir(s)": [2.19], "Si7–Ir(s)": [2.4, 2.42, 2.46, 2.47, 2.91]}, "own_bonds_Å": {"O1–C2": 1.36, "C2–C3": 1.46, "C3–C5": 1.47, "C5–O6": 1.26, "O6–Si7": 2.21, "C5–C8": 1.56, "C8–F9": 1.35, "C8–F10": 1.34, "C8–F11": 1.35, "C2–C12": 1.53, "C12–F13": 1.36, "C12–F14": 1.36, "C12–F15": 1.35}, "bader_charge_e": 0.21, "bader_charges_e": {"O1": -0.95, "C2": 0.54, "C3": -0.1, "C5": 0.87, "O6": -1.14, "Si7": 1.08, "C8": 1.78, "F9": -0.63, "F10": -0.62, "F11": -0.62, "C12": 1.77, "F13": -0.64, "F14": -0.61, "F15": -0.64}, "work_function_eV": {"clean": 5.53, "with_it": 5.63}, "d_band_centre_of_the_bonded_atoms_when_clean_eV": -2.06, "largest_move_of_a_slab_atom_Å": 0.12, "wavenumbers_cm-1": "77i 42 45 54 56 64 74 116 124 180 212 212 221 237 252 294 302 327 384 419 428 480 496 516 527 563 589 646 682 696 718 783 809 987 1057 1068 1082 1109 1144 1187 1198 1206 1342 1433 3024", "structure_Å": "O1 0.00 0.00 1.94; C2 0.21 -1.34 2.04; C3 -0.93 -2.24 2.13; H4 -0.76 -3.26 2.49; C5 -2.32 -1.80 2.36; O6 -3.32 -2.46 2.00; Si7 -4.94 -1.96 0.59; C8 -2.63 -0.55 3.25; F9 -2.82 0.58 2.52; F10 -1.65 -0.32 4.14; F11 -3.77 -0.78 3.93; C12 1.49 -1.67 2.80; F13 1.73 -3.01 2.83; F14 1.38 -1.25 4.09; F15 2.57 -1.06 2.27; Ir(s) -0.54 0.43 0.06; Ir(s) -0.08 -2.29 0.12; Ir(s) -4.27 -3.18 -1.37; Ir(s) -4.84 -0.43 -1.34; Ir(s) -2.42 -1.34 -0.74; Ir(s) -7.11 -0.91 0.05; Ir(s) -6.57 -3.65 0.03"}}, "notes": ["Whatever has over nine atoms other than H is in a wider cell than the rest. Each energy is taken against its own cell's clean slab."], "run_times": ["a search for a fragment's poses with the learned potential PET-MAD (135 atoms): 1,168 s on 16 vCPUs (AMD EPYC).", "a search for a step's saddles with the learned potential PET-MAD (135 atoms): 1,274 s on 16 vCPUs (Intel Xeon).", "rev-vdW-DF2 search for a saddle and its ends in our DFT code, with the learned potential PET-MAD choosing the steps (135 atoms): 2,365 s on 16 vCPUs (AMD EPYC).", "rev-vdW-DF2 relaxation of a slab in our DFT code (120 atoms): 117 s on 16 vCPUs (AMD EPYC).", "rev-vdW-DF2 single point on a slab in our DFT code, with a search for lower electronic states, 3 runs (120 to 135 atoms): 74 to 692 s each on 16 vCPUs (AMD EPYC).", "r²SCAN+rVV10 single point on a slab in our DFT code, with a search for lower electronic states, 2 runs (120 to 135 atoms): 294 to 519 s each on 16 vCPUs (AMD EPYC, Intel Xeon).", "optB88-vdW single point on a slab in our DFT code, with a search for lower electronic states, 2 runs (120 to 135 atoms): 106 to 113 s each on 16 vCPUs (AMD EPYC).", "RPBE single point on a slab in our DFT code, with a search for lower electronic states, 2 runs (120 to 135 atoms): 81 to 88 s each on 16 vCPUs (AMD EPYC).", "searches for saddles and their ends with a learned potential, and not DFT (135 atoms): 48 s on one shared H100.", "rev-vdW-DF2 force constants of an adsorbate by finite differences in our DFT code, 3 runs (135 atoms): 1,460 to 1,758 s each on 16 vCPUs (AMD EPYC, Intel Xeon)."]}